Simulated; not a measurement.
{"formula": "TaO2At", "space_group": "Cmcm", "property": "spin–orbit splittings at the band edges", "method": {"name": "r²SCAN with spin–orbit coupling", "program": "dft", "known_error": "In our tests on 11 semiconductors with no atom heavier than tellurium, r²SCAN's split-off energies were typically 5% under the measured ones (in Carrier and Wei, arXiv:cond-mat/0403409), while its gaps are usually too narrow, and its spin splittings have had only one test against measurement (Sakano et al., arXiv:1205.3005)."}, "notes": ["The bands, and so the gap, were made self-consistent with spin–orbit coupling, with no atom moved.", "The crystal has an inversion, which with time reversal keeps every level twofold, so no band's spins are split.", "Coordinates of k are in the reciprocal axes of the conventional cell.", "The remaining notes are on the crystal's structure and ground state.", "Nearly all the compounds of At from which the hull is built are copies of like elements' compounds, so a missing competing phase is likelier than usual.", "Spin–orbit coupling, left out unless a result names it, is strong in At. In our r²SCAN tests it raised four astatides' formation energies by 0.2 eV per At atom, lowered KAtF₄'s by as much, and narrowed the astatides' gaps by up to 0.9 eV.", "The ground state's two gaps alone don't show whether spin–orbit coupling has inverted the bands."], "caution": "Some of these results are doubtful; see the notes after them.", "structure": {"cell": {"a": 3.85, "b": 21.5, "c": 3.814}, "sites": [["Ta", "4c", 0, 0.0639, 0.25], ["O", "4c", 0, 0.5706, 0.25], ["O", "4c", 0, 0.9688, 0.25], ["At", "4c", 0, 0.8259, 0.25]], "relaxed_in": "r²SCAN+rVV10", "starting_structure": "a guess, made by putting other elements into another crystal's structure, with its cell estimated from like compounds, by learned potentials and a fit to DFT's volumes"}, "values": {"r²SCAN_gap_without_the_coupling_eV": 0.41, "r²SCAN_gap_with_the_coupling_eV": 0.4, "valence_top_at": "zone-boundary point k = (0, 1, 0)", "conduction_bottom_at": "zone-boundary point k = (0, 1, 0)", "valence_spin_splitting_meV": 0, "valence_spin_splitting_coefficient_α_eV_Å": 0, "conduction_spin_splitting_meV": 0, "conduction_spin_splitting_coefficient_α_eV_Å": 0}, "ground_state": {"method": "r²SCAN+rVV10", "program": "dft", "energy_above_hull_meV_per_atom": 0, "magnetic_order": "none"}, "notes_on_the_results": {"notes": ["In so narrow a gap the coupling may have inverted the bands, which this calculation doesn't check.", "Without the coupling, neither edge is a threefold level that lies clear of the other bands, so no split-off energy is given.", "The remaining notes are on the crystal's structure and ground state.", "In r²SCAN+rVV10, a gap as narrow as this crystal's is often half the real one, or less."]}, "run_times": {"this_property": ["r²SCAN single point, 2 runs (8 atoms): 7 s (60 k-points) and 16 s (240 k-points) on 4 vCPUs (Intel Xeon).", "r²SCAN single point with band energies, 3 runs (8 atoms, 128 k-points): from 14 s (bands at 7 k-points) to 31 s (bands at 148 k-points) on 4 vCPUs (Intel Xeon), summing to 63 s.", "r²SCAN+SOC single point with band energies (8 atoms, 96 k-points, with a search for the band edges over many further k-points): 87 s on 16 vCPUs (Intel Xeon).", "Together these used 29 vCPU-minutes."]}}